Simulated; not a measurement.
{"formula": "Rh4Pd2In2C", "space_group": "P4/mmm", "property": "Bader charges", "method": {"name": "r²SCAN, with Bader's analysis of the density", "program": "our DFT code", "known_error": "In our tests on over 100 crystals, our DFT code's and VASP's mean charges of an element differed by 0.01 e in the median, and by about 0.3 e at most, in perchlorates, where our DFT code's match a calculation with all the electrons."}, "notes": ["Sites are numbered by element in the order of the structure's list, and are given only where an element's atoms differ by 0.05 e or more.", "A Bader charge is not an oxidation state: in a salt it's usually smaller, and in an alloy it also counts how the atoms share the space.", "Our own script averages the atoms' charges, and gives any maximum of the density on a bond between two like atoms of a non-metal or metalloid to those atoms.", "Electrons between the atoms, as in an electride, count as an atom's unless the density has a maximum there."], "values": {"mean_charges_e": {"Rh": -0.08, "Pd": -0.35, "In": 0.83, "C": -0.67}, "charges_of_unlike_sites_e": {"Rh1": -0.03, "Rh2": -0.12}, "mean_basin_volumes_Å3": {"Rh": 15.5, "Pd": 16.6, "In": 14.7, "C": 6.9}}, "structure": {"cell": {"a": 4.081, "c": 7.871}, "sites": [["Rh", "2e", 0, 0.5, 0.5], ["Rh", "2g", 0, 0, 0.2479], ["Pd", "2f", 0, 0.5, 0], ["In", "2h", 0.5, 0.5, 0.2421], ["C", "1b", 0, 0, 0.5]], "relaxed_in": "r²SCAN", "starting_structure": "a calculated one, made by putting other elements into a structure from the Materials Project or the Crystallography Open Database and relaxing it with the learned potential PET-OMat"}, "ground_state": {"method": "r²SCAN", "program": "our DFT code", "energy_above_hull_meV_per_atom": 41, "magnetic_order": "none"}, "run_times": {"this_property": ["Our DFT code, r²SCAN single point with Bader charges (9 atoms, 648 k-points): 25 s on 4 vCPUs (AMD EPYC)."]}}